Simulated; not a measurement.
{"formula": "BaLaAuTe2S", "space_group": "Cmcm", "property": "refractive index and optical absorption", "method": {"name": "r²SCAN+rVV10 by independent particles, moved to HSE06's gap, without excitons, local fields, phonons or spin–orbit coupling", "program": "dft", "known_error": "In our tests on 54 crystals with direct gaps over 1.2 eV, it missed the refractive index measured below the gap by 3% on average, while Abbe numbers were about a quarter too high, and absorption near the edge was often only half the measured."}, "notes": ["If p, d or f levels of Au and Te form a band edge, spin–orbit coupling mixes them, which can brighten a weak or forbidden transition, though not one that parity forbids, and can shrink the spread between polarisations. r²SCAN+rVV10 misplaces the f levels of La, so the transitions from or to them are unreliable.", "The onsets share the error of HSE06's gap. In our tests on 150 semiconductors to which it gave 1 to 4 eV, HSE06 missed the measured gap by 0.3 eV on average, and was up to about 1 eV too narrow in ionic ones.", "The remaining notes are on the crystal's structure and ground state.", "Without spin–orbit coupling, a narrow gap in r²SCAN+rVV10 of a compound of Sb, Te, Hg or Tl can be too wide as well as too narrow."], "caution": "Some of these results are doubtful; see the notes after them.", "values": {"refractive_index_at_long_wavelengths": 2.86, "electronic_permittivity": 8.17, "refractive_index_at_589_nm": 3.36, "refractive_index_at_589_nm_by_polarisation": {"along a": 3.35, "along b": 3.5, "along c": 3.22}, "birefringence_at_long_wavelengths": 0.063, "birefringence_at_589_nm": 0.281, "abbe_number": null, "onset_of_direct_absorption_at_1_per_μm_eV": 2.0, "onset_above_band_gap_eV": 0.56, "onset_of_direct_absorption_at_10_per_μm_eV": 2.53, "direct_absorption_at_589_nm_per_μm": 2.3, "efficiency_of_an_ideal_solar_cell_0.5_μm_thick_by_direct_absorption_percent": 16.9}, "structure": {"cell": {"a": 4.458, "b": 14.866, "c": 10.985}, "sites": [["Ba", "4c", 0, 0.2761, 0.25], ["La", "4a", 0, 0, 0], ["Au", "4c", 0, 0.5256, 0.25], ["Te", "8f", 0, 0.3507, 0.5624], ["S", "4c", 0, 0.931, 0.25]], "relaxed_in": "r²SCAN+rVV10", "starting_structure": "a calculated one from the Open Quantum Materials Database"}, "ground_state": {"method": "r²SCAN+rVV10", "program": "dft", "energy_above_hull_meV_per_atom": 52, "magnetic_order": "none"}, "notes_on_the_results": {"notes": ["Every transition is moved up by 0.39 eV, which makes the least direct gap 1.71 eV, as in HSE06. The band gap in HSE06 is 1.44 eV, and without phonons nothing is absorbed between the two.", "The transition across r²SCAN+rVV10's least direct gap, at Γ, is weak: its Kane energy 2|p|²/m is 0.41 eV, as a mean over polarisations (1.2 along a, 0.00 along b and 0.00 along c). The first transition at that point whose mean Kane energy is 1 eV or more lies 0.29 eV higher.", "Some polarisation reaches 1 per μm at 1.97 eV, and at 2.13 eV all of them do, a spread of 0.16 eV. By axis, it is first reached at 2.11 eV along a, 1.97 eV along b and 2.13 eV along c.", "Up to 9 eV, the mean ε₂, smoothed by 0.1 eV, has a peak of 11 at 4.7 eV.", "Light of 589 nm lies above the direct gap, so the index there is the real part of a complex one, which we haven't tested and which can change fast with the wavelength. The mean index rises by 0.4624 from 656 to 486 nm, for an Abbe number of 5.1, which doesn't count, since the crystal absorbs at or near those wavelengths.", "Sunlight (AM1.5G) offers 31.4 mA/cm² above the band gap of 1.44 eV, of which a film 500 nm thick on a mirror, with no reflection at its front, absorbs 16.4 by direct transitions. With only the radiative loss of a perfect absorber with that gap, a film's efficiency would be 16.9%.", "Spin–orbit coupling, which is left out, narrows the least direct gap by 0.13 eV, and may move the onsets by as much."]}, "run_times": {"this_property": ["HSE06 single point with band energies (12 atoms, 48 k-points, bands at 1 k-point): 25 s on 16 vCPUs (AMD EPYC).", "r²SCAN+rVV10 single point with independent-particle optics (12 atoms, 81 k-points, 176 bands, k·p interpolation between the k-points): 67 s on 4 vCPUs (AMD EPYC).", "r²SCAN+rVV10 single point with independent-particle optics (12 atoms, 81 k-points, 1 k-point for the optics, 54 empty bands): 32 s on 4 vCPUs (AMD EPYC).", "Together these used 13 vCPU-minutes."]}}